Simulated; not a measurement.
{"formula": "Ti2Pd2InSb", "space_group": "I-42d", "property": "effective masses", "method": {"name": "r²SCAN without spin–orbit coupling or phonons, as the bare bands' conductivity masses, averaged over each edge's carriers at 300 K", "program": "The DFT code and BoltzTraP2 26.3.1", "known_error": "In our tests against HSE06 with spin–orbit coupling, r²SCAN's mean masses were 8% off for the electrons of 12 semiconductors and 13% off for the holes of nine, which were mostly too light."}, "notes": ["A carrier's mass is the harmonic mean over directions.", "The distance to the next band is the least at one k-point, among the states within 0.1 eV of the edge.", "Spin–orbit coupling on its heavy atoms can change the masses markedly.", "Spin–orbit coupling splits a degenerate valence top, and can make the holes' density-of-states mass lighter.", "The remaining notes are on the crystal's structure and ground state.", "In an intermetallic compound, boride, carbide or silicide of a transition metal, the gap in r²SCAN can be too wide as well as too narrow."], "structure": {"cell": {"a": 6.166, "c": 12.382}, "sites": [["Ti", "8c", 0, 0, 0.2454], ["Pd", "8d", 0.256, 0.25, 0.125], ["In", "4a", 0, 0, 0], ["Sb", "4b", 0, 0, 0.5]], "relaxed_in": "r²SCAN", "starting_structure": "a calculated one from the Open Quantum Materials Database"}, "values": {"electron_mass_mₑ": 1.1, "electron_masses_by_direction_mₑ": {"in the ab plane": 1.2, "along c": 1.0}, "electron_density_of_states_mass_mₑ": 2.3, "effective_density_of_conduction_states_at_300_K_per_cm3": 8.6e+19, "conduction_bottom_at": "Γ", "distance_to_the_next_conduction_band_eV": 0.0, "hole_mass_mₑ": 1.5, "hole_masses_by_direction_mₑ": {"in the ab plane": 1.4, "along c": 1.5}, "hole_density_of_states_mass_mₑ": 4.5, "effective_density_of_valence_states_at_300_K_per_cm3": 2.4e+20, "valence_top_at": "Γ", "distance_to_the_next_valence_band_eV": 0.0}, "ground_state": {"method": "r²SCAN", "program": "dft", "energy_above_hull_meV_per_atom": 7, "magnetic_order": "none"}, "notes_on_the_results": {"notes": ["Two bands meet at the valence top."]}, "run_times": {"this_property": ["r²SCAN single point with band energies, 2 runs (12 atoms, 5×5×5 k-mesh): 18 s (bands at 30 k-points) and 18 s (bands at 1 k-point) on 4 vCPUs (AMD EPYC).", "r²SCAN single point with band energies, 5 runs (12 atoms, 5×5×5 k-mesh): from 25 s (bands at 167 k-points) to 32 s (bands at 320 k-points) on 16 vCPUs (AMD EPYC), summing to 2.3 min.", "BoltzTraP2, band interpolation and Boltzmann transport (12 atoms, 11 bands, 624 irreducible k-points): 31 s on 4 vCPUs (AMD EPYC).", "Together these used 42 vCPU-minutes."]}}